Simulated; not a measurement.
{"formula": "Pb3ZrTi2O9", "space_group": "Pmm2", "property": "Seebeck coefficient against doping and temperature", "of": {"carriers": "holes"}, "method": {"name": "Boltzmann equation at a constant relaxation time, on HSE06's bands with spin–orbit coupling, as our own script fitted them to its levels and r²SCAN's", "program": "The DFT code and BoltzTraP2 26.3.1"}, "notes": ["BoltzTraP2 interpolated the bands from 329 k-points that symmetry leaves distinct, and misses further points near the edges by about 3 meV.", "Each mass is that of one parabolic band with as many holes and the same conductivity or Seebeck coefficient.", "The values without an axis are for grains of all orientations side by side.", "While one sign of carrier conducts, the coefficient depends on how the relaxation time changes with energy, and not on its length. The second set of values has scattering in proportion to the density of states, which in doped crystals missed measurements by more, nearly always falling short, and sometimes had the wrong sign.", "The highest power factor is sought among the dopings of 10¹⁷ to 10²¹ per cm³ that give the coefficient the carriers' own sign, and leave the Fermi level within 0.5 eV of the gap.", "Doping only moves the Fermi level in the static crystal's bands, which is crude at 10²¹ per cm³. Phonon drag and polarons are left out, and whether the crystal can be so doped or so heated isn't calculated.", "The remaining notes are on the crystal's structure and ground state.", "The gap in r²SCAN is typically 20 to 30% too narrow, by our tests."], "caution": "Some of these results are doubtful; see the notes after them.", "structure": {"cell": {"a": 3.965, "b": 11.792, "c": 4.367}, "sites": [["Pb", "1a", 0, 0, 0], ["Pb", "2g", 0, 0.3251, 0.0011], ["Zr", "1d", 0.5, 0.5, 0.5586], ["Ti", "2h", 0.5, 0.1622, 0.5511], ["O", "1b", 0, 0.5, 0.6613], ["O", "1c", 0.5, 0, 0.6529], ["O", "1d", 0.5, 0.5, 0.1114], ["O", "2g", 0, 0.1625, 0.6438], ["O", "2h", 0.5, 0.163, 0.1517], ["O", "2h", 0.5, 0.3231, 0.6486]], "relaxed_in": "r²SCAN", "starting_structure": "a calculated one from the Materials Project"}, "values": {"net_doping_per_cm3": [1e+18, 1e+19, 1e+20, 1e+21], "seebeck_coefficient_microvolt_per_K": {"300 K": [484, 289, 118, 29], "600 K": [577, 379, 192, 58], "900 K": [631, 433, 241, 86]}, "seebeck_coefficient_with_scattering_by_density_of_states_microvolt_per_K": {"300 K": [420, 230, 81, 10], "600 K": [518, 322, 142, 23], "900 K": [572, 374, 185, 37]}, "seebeck_coefficient_by_axis_microvolt_per_K": {"a": {"300 K": [495, 300, 123, 32], "600 K": [584, 386, 196, 62], "900 K": [637, 439, 246, 90]}, "b": {"300 K": [477, 282, 114, 24], "600 K": [570, 373, 187, 50], "900 K": [624, 426, 234, 75]}, "c": {"300 K": [479, 285, 117, 35], "600 K": [576, 379, 192, 67], "900 K": [634, 437, 245, 98]}}, "conductivity_over_relaxation_time_1e18_per_ohm_m_s": {"300 K": [0.049, 0.49, 4.9, 39], "600 K": [0.047, 0.47, 4.6, 38], "900 K": [0.045, 0.45, 4.4, 36]}, "conductivity_over_relaxation_time_by_axis_1e18_per_ohm_m_s": {"a": {"300 K": [0.054, 0.54, 5.8, 49], "600 K": [0.056, 0.56, 5.6, 48], "900 K": [0.054, 0.54, 5.4, 46]}, "b": {"300 K": [0.067, 0.67, 6.3, 46], "600 K": [0.062, 0.62, 5.9, 44], "900 K": [0.057, 0.56, 5.5, 42]}, "c": {"300 K": [0.026, 0.26, 2.5, 21], "600 K": [0.025, 0.25, 2.4, 21], "900 K": [0.023, 0.23, 2.3, 20]}}, "fermi_level_below_the_valence_band_top_eV": {"300 K": [-0.08, -0.01, 0.08, 0.34], "600 K": [-0.21, -0.09, 0.05, 0.33], "900 K": [-0.37, -0.19, 0.0, 0.32]}, "conductivity_mass_in_electron_masses": {"300 K": [0.58, 0.57, 0.58, 0.73], "600 K": [0.59, 0.59, 0.61, 0.75], "900 K": [0.63, 0.63, 0.64, 0.78]}, "seebeck_mass_in_electron_masses": {"300 K": [0.93, 0.93, 0.95, 0.97], "600 K": [0.95, 0.95, 0.96, 0.99], "900 K": [0.97, 0.97, 0.97, 1.0]}, "highest_power_factor_over_relaxation_time_1e10_W_per_m_K2_s": {"300 K": 6.8, "600 K": 18, "900 K": 31}, "doping_at_that_power_factor_per_cm3": {"300 K": 8e+19, "600 K": 2e+20, "900 K": 4e+20}, "seebeck_coefficient_at_that_power_factor_microvolt_per_K": {"300 K": 133, "600 K": 140, "900 K": 146}, "gap_of_these_bands_eV": 3.23}, "ground_state": {"method": "r²SCAN", "program": "dft", "energy_above_hull_meV_per_atom": 23, "magnetic_order": "none"}, "notes_on_the_results": {"notes": ["The bands are r²SCAN's, corrected by a fit to HSE06's own levels at 62 k-points. Near the edges the fit misses a point that is left out of it by about 21 meV, on average.", "The bands have a gap of 3.23 eV, against a gap of 2.44 eV in r²SCAN with spin–orbit coupling.", "Within 0.3 eV of their top, the valence bands have maxima at the zone-boundary point k = (0, 0.5, 0) (one valley) and at the zone-boundary point k = (0.5, 0, 0) (one valley, 0.02 eV lower). Here k is in the reciprocal axes of the conventional cell. Near the conduction band's bottom the fit misses one of HSE06's own levels by 46 meV. Valleys with a barrier of under 15 meV between them count as one."], "on_the_method": {"known_error": "In our only tests with gaps over 1 eV in r²SCAN, on three oxides and TiCoSb, whose gaps reach 2.2 eV, it fell short of all 14 measured coefficients, typically by a third."}}, "run_times": {"this_property": ["r²SCAN+SOC single point with band energies, 8 runs (15 atoms, 50 k-points): from 17 s (bands at 4 k-points) to 50 s (bands at 84 k-points) on 16 vCPUs (AMD EPYC), summing to 4.9 min.", "Gaussian-process model of a hybrid's correction to the bands, 5 runs: 2 to 5 s each on 4 vCPUs (AMD EPYC), summing to 16 s.", "HSE06+SOC single point with band energies, 4 runs (15 atoms, 18 k-points, light settings): from 2.2 min (bands at 12 k-points) to 3.9 min (bands at 18 k-points) on 16 vCPUs (AMD EPYC), summing to 13 min.", "BoltzTraP2, band interpolation and Boltzmann transport (15 atoms, 16 bands, 329 irreducible k-points): 8 s on 4 vCPUs (AMD EPYC).", "BoltzTraP2, band interpolation and search for valleys (15 atoms, 16 bands, 329 irreducible k-points): 4 s on 4 vCPUs (AMD EPYC).", "Together these used 4.8 vCPU-hours."]}}